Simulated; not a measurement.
{"formula": "Cu3Au", "space_group": "Pm-3m", "property": "sound speeds, the Debye temperature, and rough estimates of the thermal conductivity", "method": {"name": "Christoffel's equation for sound, starting from the crystal as relaxed in r²SCAN+D3", "program": "dft", "run_in": "r²SCAN+D3", "by_quantity": ["Debye temperature, longitudinal speed of sound, transverse speed of sound: r²SCAN+D3, from the elastic constants"], "in_general": "The elastic constants, from strained cells in the ground state's own method, give the speeds and the Debye temperature. Cahill's model gives the conductivity of a glass, and Slack's formula a rough one for the crystal, with no scattering calculated and the anharmonicity guessed from Poisson's ratio. In our test on 51 measured crystals, with r²SCAN's elastic constants, Slack's was typically off by a factor of 2.6, either way. The ground state's own program gives the stresses. Our own scripts fit the elastic constants to them, and apply the published formulas."}, "values": {"longitudinal_sound_speed_of_a_polycrystal_in_km/s": 4.44, "shear_sound_speed_of_a_polycrystal_in_km/s": 2.13, "Debye_mean_of_the_sound_speeds_in_km/s": 2.36, "highest_sound_speed_in_any_direction_in_km/s": 4.74, "lowest_sound_speed_in_any_direction_in_km/s": 1.61, "acoustic_impedance_of_a_polycrystal_in_MRayl": 56.1, "Debye_temperature_from_the_elastic_constants_in_K": 301, "least_lattice_thermal_conductivity_at_300_K_by_Cahill's_model_in_W/(m_K)": 0.81, "lattice_thermal_conductivity_at_300_K_by_Slack's_formula_in_W/(m_K)": null}, "structure": {"cell": {"a": 3.707}, "sites": [["Cu", "3c", 0, 0.5, 0.5], ["Au", "1a", 0, 0, 0]], "relaxed_in": "r²SCAN+D3", "starting_structure": "a measured one from the Crystallography Open Database"}, "notes_on_the_results": {"notes": ["Sound, from the elastic constants by the DFT code's r²SCAN+D3: in a polycrystal 4.44 km/s lengthwise and 2.13 in shear, from a bulk modulus of 173 GPa, a shear modulus of 57.1 GPa and a density of 12.63 g/cm³. Its acoustic impedance is 56.1 MRayl.", "The three waves' speeds in km/s are 4.15, 2.56 and 2.56 along a. Over all directions they range from 1.61 to 4.74.", "Debye temperature: 301 K, from a mean speed of 2.36 km/s, which is over the single crystal's directions and weights the slowest waves most.", "Cahill's model gives 0.81 W/(m K) at 300 K for the conductivity that its lattice would have as a glass, which is roughly the least that it could have.", "In r²SCAN+D3 it is a metal, whose electrons carry and scatter heat, so Slack's estimate is left out."]}, "run_times": {"this_calculation": ["r²SCAN+D3 relaxation in a fixed cell for the elastic constants, 2 runs (4 atoms, 20×20×20 k-mesh, 1 step): 17 to 19 s each on 16 vCPUs (AMD EPYC)."]}}